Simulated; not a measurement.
{"formula": "Ta2Nb5W", "space_group": "I4/mmm", "property": "relaxed structure and formation energy", "method": {"name": "r²SCAN", "program": "dft", "known_error": "On alloys and other crystals with few anions or none in our tests, it missed measured formation enthalpies by 0.05 eV per atom and volumes by 1.5% on average. Its competing phases and elements may have used any of our builds. Put on one zero, their energies agreed within 0.13 meV per atom in nine of ten, but about one magnetic run in fifty ended in another state."}, "notes": ["A learned potential took the relaxation's first steps, and DFT finished it. No distortion of lower symmetry was looked for, except any that an order of spins or orbitals brings, so the crystal may be unstable against one.", "The values with spin–orbit coupling rest on a further run, with no atom moved. All the others leave it out.", "The hull is built from a list of measured and predicted phases of these elements, in the same method. Most of those were relaxed by a learned potential and then loosely by DFT, which in a few left the potential's cell as it was.", "In our tests the cohesive energies of 22 transition metals missed by 0.4 eV per atom on average, and a compound carries its elements' errors in proportion.", "The states at the Fermi level are averaged over about 0.1 eV.", "A label such as Nb1 counts that element's sites, in the structure's order.", "The formation energy is relative to bcc Ta, bcc Nb and bcc W.", "Our list of phases has no other structure of this formula, so none was compared."], "values": {"formation_energy_eV_per_atom": -0.01, "energy_above_hull_meV_per_atom": 20, "cohesive_energy_eV_per_atom": 7.01, "band_gap_eV": 0.0, "states_at_fermi_level_per_eV_per_atom": 1.18, "unenhanced_sommerfeld_coefficient_mJ_per_K2_per_mol_of_atoms": 2.78, "density_g_per_cm3": 11.85, "volume_Å3_per_atom": 17.7, "magnetic_order": "none", "formation_energy_with_spin_orbit_eV_per_atom": -0.008, "band_gap_with_spin_orbit_eV": 0.0, "states_at_fermi_level_with_spin_orbit_per_eV_per_atom": 1.21, "dimensions_of_bonding": 3, "is_polar": false, "nearest_neighbours_Å": {"Nb–Nb": 2.82, "Nb–W": 2.82, "Ta–Nb": 2.86}, "neighbours": {"Ta": "9 Nb (4 at 2.86, 4 at 2.87 and 1 at 3.30 Å), 1 W at 3.28 Å and 4 Ta at 3.28 Å", "Nb1": "8 Nb at 2.82 Å, 4 W at 3.28 Å and 2 Ta at 3.30 Å", "Nb2": "8 Nb (2 at 2.82 and 6 at 3.21 to 3.36 Å), 2 W at 2.82 Å and 4 Ta (2 at 2.86 and 2 at 2.87 Å)", "W": "12 Nb (8 at 2.82 and 4 at 3.28 Å) and 2 Ta at 3.28 Å"}, "lowest_mixture_of_other_formulas": [{"formula": "Nb", "share_of_atoms": 0.625}, {"formula": "Ta2W", "space_group": "I4/mmm", "share_of_atoms": 0.375, "formation_energy_eV_per_atom": -0.079, "structure_is_from": "Alexandria"}], "energy_above_that_mixture_meV_per_atom": 20}, "structure": {"cell": {"a": 4.64, "c": 13.154}, "sites": [["Ta", "4e", 0, 0, 0.2509], ["Nb", "2a", 0, 0, 0], ["Nb", "8g", 0, 0.5, 0.1222], ["W", "2b", 0, 0, 0.5]], "relaxed_in": "r²SCAN", "before_relaxation": {"source": "a calculated one from the Alexandria database", "space_group": "I4/mmm", "cell": {"a": 4.65, "c": 13.241}, "sites": [["Ta", "4e", 0, 0, 0.2508], ["Nb", "2a", 0, 0, 0], ["Nb", "8g", 0, 0.5, 0.1226], ["W", "2b", 0, 0, 0.5]]}}, "notes_on_the_results": {"notes": ["The relaxed crystal is itself among the listed phases, one from Alexandria.", "No lower state came from starting with parallel or opposed spins."]}, "run_times": {"relaxation_and_ground_state": ["The learned potential PET-MAD, first guess at the structure, which DFT may not use (8 atoms): 13 s on 4 vCPUs (AMD EPYC).", "r²SCAN single point, 20 runs: from 9 s (8 atoms, 243 k-points, light settings) to 26 s (16 atoms, 128 k-points, spin-polarised, light settings) on 4 vCPUs (AMD EPYC), summing to 4.7 min.", "r²SCAN relaxation (8 atoms, 256 k-points, 5 steps): 11 s on 4 vCPUs (AMD EPYC).", "r²SCAN relaxation (8 atoms, 800 k-points, 4 steps): 14 s on 16 vCPUs (AMD EPYC).", "r²SCAN single point with band energies (8 atoms, 288 k-points, bands at 153 k-points): 17 s on 4 vCPUs (AMD EPYC).", "r²SCAN single point with density of states (8 atoms, 147 k-points, 1,176-point k-mesh for the density of states): 15 s on 4 vCPUs (AMD EPYC).", "r²SCAN+SOC single point with density of states (8 atoms, 147 k-points, 1,176-point k-mesh for the density of states): 17 s on 16 vCPUs (AMD EPYC).", "Together these used 31 vCPU-minutes."]}}